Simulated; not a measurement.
{"formula": "Mn5Co2", "space_group": "R-3m", "property": "relaxed structure and formation energy", "method": {"name": "r²SCAN", "program": "dft", "known_error": "On magnetic metals in our tests, it missed measured formation enthalpies by 0.08 eV per atom and volumes by 2% on average. Its competing phases and elements may have used one too. Put on one zero, their energies agreed within 0.13 meV per atom in nine of ten, but about one magnetic run in fifty ended in another state."}, "notes": ["A learned potential took the relaxation's first steps, and DFT finished it. No distortion of lower symmetry was looked for, except any that an order of spins or orbitals brings, so the crystal may be unstable against one.", "The hull is built from a list of measured and predicted phases of these elements, in the same method. Most of those were relaxed by a learned potential and then loosely by DFT, which in a few left the potential's cell as it was.", "In our tests the cohesive energies of 22 transition metals missed by 0.4 eV per atom on average, and a compound carries its elements' errors in proportion.", "The states at the Fermi level are averaged over about 0.1 eV.", "A label such as Mn1 counts that element's sites, in the structure's order.", "The formation energy is relative to antiferromagnetic δ-Mn (lower in r²SCAN than its usual form) and ferromagnetic fcc Co (lower in r²SCAN than its usual form).", "r²SCAN puts the magnetic metals Cr, Fe and Co too low in energy beside many of their compounds, so one that has been made can seem unstable, most of all where that element is among its competing phases. In our tests, the formation energies of CoSb, Co₂P, Zr₂Co, HfCo₂, FeGe, FeSi and Cr₃Si lay about 0.1 to 0.2 eV per atom above measured ones, but those of Pt's alloys with Cr or Fe (CrPt₃, FePt, FePt₃ and Fe₃Pt) lay about as far below.", "r²SCAN can give a metal moments that are too large, or that the real one lacks, and can choose the wrong order.", "r²SCAN's large moments on Mn made several metals' volumes over 5% too large in our tests."], "caution": "Some of these results are doubtful; see the notes after them.", "values": {"formation_energy_eV_per_atom": -0.13, "energy_above_hull_meV_per_atom": 65, "cohesive_energy_eV_per_atom": 3.79, "band_gap_eV": 0.0, "states_at_fermi_level_per_eV_per_atom": 0.49, "unenhanced_sommerfeld_coefficient_mJ_per_K2_per_mol_of_atoms": 1.16, "density_g_per_cm3": 7.31, "volume_Å3_per_atom": 12.74, "magnetic_order": "antiferromagnetic", "kind_of_order_is_decided_in_this_method": true, "net_moment_μB_per_formula_unit": 0.0, "dimensions_of_bonding": 3, "is_polar": false, "nearest_neighbours_Å": {"Mn–Co": 2.48, "Mn–Mn": 2.51}, "neighbours": {"Mn1": "8 Mn (2 at 2.51 and 6 at 2.89 Å) and 6 Co at 2.56 Å", "Mn2": "10 Mn (1 at 2.51, 6 at 2.57 and 3 at 3.01 Å) and 4 Co (1 at 2.53 and 3 at 2.91 Å)", "Mn3": "4 Co (1 at 2.48 and 3 at 2.51 Å) and 10 Mn at 2.57 to 3.01 Å", "Co": "11 Mn (8 at 2.48 to 2.56 and 3 at 2.91 Å)"}, "shortest_distances_of_other_pairs_Å": {"Co–Co": 2.99}, "lowest_mixture_of_other_formulas": [{"formula": "Mn2Co", "space_group": "I4/mmm", "share_of_atoms": 0.857, "formation_energy_eV_per_atom": -0.227, "structure_is_from": "our own calculations"}, {"formula": "Mn", "share_of_atoms": 0.143}], "energy_above_that_mixture_meV_per_atom": 65}, "structure": {"cell": {"a": 4.172, "c": 17.743}, "sites": [["Mn", "3a", 0, 0, 0], ["Mn", "6c", 0, 0, 0.1412], ["Mn", "6c", 0, 0, 0.4236], ["Co", "6c", 0, 0, 0.2836]], "relaxed_in": "r²SCAN", "before_relaxation": {"source": "a calculated one from the Alexandria database", "space_group": "C2/c", "cell": {"a": 10.869, "b": 4.318, "c": 6.344, "beta": 94.38}, "sites": [["Mn", "4e", 0, 0.1647, 0.25], ["Mn", "8f", 0.1408, 0.1641, 0.9606], ["Mn", "8f", 0.2174, 0.3372, 0.3265], ["Co", "8f", 0.0717, 0.3362, 0.6082]]}}, "notes_on_the_results": {"notes": ["The crystal's relaxation moved far from the starting structure.", "The crystal's relaxation began in space group C2/c with 14 atoms in the primitive cell, and ended within 0.03 Å of the higher symmetry of space group R-3m.", "No other structure of this formula was found to lie lower."]}, "run_times": {"relaxation_and_ground_state": ["The learned potential PET-OMat, first guess at the structure, which DFT may not use (14 atoms): 12 s on 4 vCPUs (Intel Xeon).", "r²SCAN single point, with its SCF unconverged, 7 runs (14 atoms, spin-polarised): from 4.0 min (72 k-points) to 36 min (288 k-points, light settings) on 4 vCPUs, summing to 2.2 h.", "r²SCAN single point, with its SCF unconverged, 6 runs (14 atoms, 288 k-points, spin-polarised, light settings): 6.5 to 12 min each on 16 vCPUs (AMD EPYC), summing to 54 min.", "r²SCAN single point, 6 runs (14 atoms, spin-polarised): from 52 s (72 k-points) to 3.6 min (288 k-points, light settings) on one H100 GPU, summing to 13 min.", "r²SCAN single point, 4 runs (14 atoms, 288 k-points, spin-polarised, light settings): 79 s to 5.3 min each on 16 vCPUs, summing to 11 min.", "r²SCAN single point, 11 runs (14 atoms, spin-polarised, light settings): from 2.6 min to 12 min (both of those: 288 k-points) on 32 vCPUs, summing to 59 min.", "r²SCAN single point, 2 runs (14 atoms, spin-polarised, light settings): 6.7 min (288 k-points) and 11 min (300 k-points) on 4 vCPUs.", "r²SCAN relaxation, 3 runs (14 atoms, spin-polarised): from 68 s (225 k-points, 5 steps) to 2.8 min (225 k-points, 7 steps) on 4 vCPUs (Intel Xeon 6975P-C), summing to 6.1 min.", "r²SCAN relaxation, 2 runs (spin-polarised): 5 s (14 atoms, 560 k-points, 4 steps) and 8 s (28 atoms, 135 k-points, 13 steps) on one H100 GPU.", "r²SCAN relaxation, 4 runs (spin-polarised): from 47 s (28 atoms, 135 k-points, 5 steps) to 79 s (28 atoms, 108 k-points, 7 steps) on 16 vCPUs, summing to 3.8 min.", "r²SCAN single point, 17 runs (spin-polarised, light settings): from 52 s to 4.0 min (both of those: 14 atoms, 288 k-points) on 4 vCPUs, summing to 30 min.", "r²SCAN single point, 35 runs (spin-polarised): from 9 s (14 atoms, 288 k-points, light settings) to 68 s (28 atoms, 144 k-points, light settings) on 16 vCPUs, summing to 18 min.", "r²SCAN single point with band energies (14 atoms, 576 k-points, bands at 365 k-points, spin-polarised): 4 s on one H100 GPU.", "Together these used 67 vCPU-hours and 13 min of an H100."]}}